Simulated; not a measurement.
{"formula": "Mg2NbMoO6", "space_group": "R3", "property": "spontaneous polarisation and its reversal", "method": {"name": "r²SCAN+U (U = 2.7 eV on Mo), by the Berry phase along a path from a relaxed non-polar structure, at 0 K", "program": "Our DFT code, with our own scripts for that structure, the path, the branch and the barrier", "known_error": "In our tests on 22 ferroelectric phases, the polarisation at 0 K was typically 28% from the one measured at finite temperature and usually too high, by half or more in all five with barriers under 5 meV per atom. At worst it was 6.6 times the measured one in SrBi₂Ta₂O₉ and 3.5 times in Sn₂P₂S₆, or 1.9 and 2.3 times other published values, which we took up only after seeing those misses. No measurement tests the barrier or the field."}, "notes": ["The polarisation is the change from the reference, a non-polar structure halfway to the reversed crystal, on the one branch that the Berry phase follows over 10 points of a path from there to the crystal, which are interpolated and not relaxed. It is the charge that this route carries, and one that moves other atoms, or turns whole molecules, can give another size or the opposite sign.", "The reference was relaxed with its symmetry held, and is given with its own axes, origin and order of sites.", "The shifts of the crystal's sites run from the reference to the crystal, and are measured from the mean of the O atoms.", "The ideal field comes from the path's steepest slope of the energy against the polarisation, with the whole crystal turning over at once. Real crystals switch at far lower fields, by moving the walls between domains, if they don't break down first.", "Of six far references that were found, DFT was given only the two that a learned potential, PET-OMat, chose after relaxing each itself. No value here is the potential's.", "References were sought only in the cell of the crystal's magnetic order. An antipolar order that needs a larger cell wasn't tried, and could lie far lower, even below the crystal.", "The remaining notes are on the crystal's structure and ground state.", "In r²SCAN+U, our DFT code puts Mo₂O₃, of which our lists have no measured sample, 0.2 eV per Mo below a mixture of Mo and MoO₂, with the metal at its fitted energy. VASP, whose U acts on other orbitals, puts it 0.1 eV above. So the energy of a reaction in which trivalent Mo changes its valence is unsure by a few tenths of an eV per Mo, which can bear on the energy above the hull.", "The gap in r²SCAN+U may be too narrow, but a U on Mo or W can also open a gap in a crystal that is really a metal.", "r²SCAN+U can choose the wrong magnetic order, or give one to a crystal that really has none."], "caution": "Some of these results are doubtful; see the notes after them.", "structure": {"cell": {"a": 5.221, "c": 14.099}, "sites": [["Mg", "3a", 0, 0, 0], ["Mg", "3a", 0, 0, 0.4951], ["Nb", "3a", 0, 0, 0.2046], ["Mo", "3a", 0, 0, 0.7033], ["O", "9b", 0.0283, 0.3408, 0.2715], ["O", "9b", 0.0401, 0.6699, 0.7758]], "relaxed_in": "r²SCAN+U (U = 2.7 eV on Mo)", "starting_structure": "a calculated one from the Alexandria database"}, "values": {"spontaneous_polarisation_μC_per_cm2": 69.0, "switching_barrier_upper_bound_meV_per_atom": 60.4, "polar_well_depth_upper_bound_meV_per_atom": 28.4, "ideal_switching_field_upper_bound_MV_per_cm": 47.3, "its_components_along_the_axes_μC_per_cm2": {"c": 69.0}, "quanta_between_branches_μC_per_cm2": {"c": 204}, "shifts_along_the_polarisation_Å": {"Mg1": 0.21, "Mg2": 1.4, "Nb": 0.2, "Mo": 0.18, "O1": -0.09, "O2": 0.09}, "reference_band_gap_eV": 2.37, "reference_energy_above_the_crystal_meV_per_atom": 28.4, "reference_structure": {"space_group": "R-3", "cell": {"a": 5.295, "c": 14.015}, "sites": [["Mg", "6c", 0, 0, 0.2055], ["Nb", "3a", 0, 0, 0], ["Mo", "3b", 0, 0, 0.5], ["O", "18f", 0.0139, 0.3032, 0.0877]]}}, "ground_state": {"method": "r²SCAN+U", "program": "our DFT code", "energy_above_hull_meV_per_atom": 30, "magnetic_order": "antiferromagnetic"}, "notes_on_the_results": {"notes": ["The path has a hump, 48% of the way from the crystal to the reference. It may be far smaller or absent on a better path, and another route could be easier. Without the hump, the barrier would be the reference's own height.", "The path has a gap at every point that was calculated.", "Another reference, in space group R32, lies 337 meV per atom above the crystal. Its unrelaxed path's barrier is 337 meV per atom. By that route the polarisation would be 135 μC/cm² along −c, since other atoms end in other places, and so more or less charge is carried across the crystal.", "The search went on to far references, which take a large shear, or a shift of over 1.2 Å for some atom or 0.56 Å as a root mean square. Their paths' values are printed only for comparison, since a real crystal may well not switch by so long a route.", "A far one, in space group R-3m, lies 383 meV per atom above the crystal. Its unrelaxed path's barrier is 383 meV per atom, and it carries 69.0 μC/cm²."]}, "run_times": {"this_property": ["Our DFT code, r²SCAN+U relaxation, 6 runs (20 atoms, spin-polarised): from 8 s (49 k-points, 2 steps) to 73 s (60 k-points, 22 steps) on 16 vCPUs (AMD EPYC), summing to 2.3 min.", "Our DFT code, r²SCAN+U single point, 4 runs (20 atoms, spin-polarised): from 14 s (196 k-points) to 31 s (192 k-points) on 16 vCPUs (AMD EPYC), summing to 74 s.", "Our DFT code, r²SCAN+U single point with band energies, 6 runs (20 atoms, 196 k-points, spin-polarised): from 15 s (bands at 8 k-points) to 24 s (bands at 30 k-points) on 16 vCPUs (AMD EPYC), summing to 1.8 min.", "Our DFT code, r²SCAN+U single point with Berry-phase polarisation, 26 runs (20 atoms, 5×5×5 k-mesh, spin-polarised): 9 to 15 s each on 16 vCPUs (AMD EPYC), summing to 5.0 min.", "Our DFT code, r²SCAN+U single point with Berry-phase polarisation (20 atoms, 5×5×5 k-mesh, spin-polarised): 25 s on 4 vCPUs (AMD EPYC).", "The learned potential PET-OMat, screening of polarisation-switching paths (20 atoms, 6 paths): 30 s on 4 vCPUs (Intel Xeon).", "Together these used 2.8 vCPU-hours."]}}